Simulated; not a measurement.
{"formula": "V2FeRu", "space_group": "P4/mmm", "property": "plasma frequency and Fermi velocity", "method": {"name": "r²SCAN", "program": "The DFT code and BoltzTraP2 26.3.1", "known_error": "In our tests on 28 metals, its plasma frequencies missed the measured ones by 13% in the median and were mostly too high, most of all in the magnets Fe and FeSn, at 1.7 and 2.6 times the measured."}, "notes": ["BoltzTraP2 interpolated the bands from 864 irreducible k-points. The sums over the Fermi surface are at 300 K, without spin–orbit coupling. The plasma frequency is Drude's, unscreened. All electrons are taken to have one mean free path λ, which isn't calculated. Correlations that make electrons heavier are left out.", "These are the figures of the magnetic order that is given, and can change much with that order.", "The remaining notes are on the crystal's structure and ground state.", "r²SCAN puts the magnetic metals Cr, Fe and Co too low in energy beside many of their compounds, so one that has been made can seem unstable, most of all where that element is among its competing phases.", "A non-collinear magnetic order, of which none was calculated, may be lower.", "r²SCAN can give a metal moments that are too large, or that the real one lacks, and can choose the wrong order."], "structure": {"cell": {"a": 2.949, "c": 5.888}, "sites": [["V", "2g", 0, 0, 0.2404], ["Fe", "1c", 0.5, 0.5, 0], ["Ru", "1d", 0.5, 0.5, 0.5]], "relaxed_in": "r²SCAN", "starting_structure": "a calculated one from the Alexandria database"}, "values": {"plasma_frequency_eV": 4.43, "rms_fermi_velocity_1e5_m_per_s": 3.07, "resistivity_times_mean_free_path_1e-16_ohm_m2": 8.54, "lowest_plasma_frequency_eV": 4.22, "highest_plasma_frequency_eV": 4.53, "resistivity_times_mean_free_path_along_best_axis_1e-16_ohm_m2": 8.2, "resistivity_times_mean_free_path_along_worst_axis_1e-16_ohm_m2": 9.33, "spin_polarisation_of_current_percent": 6}, "ground_state": {"method": "r²SCAN", "program": "dft", "energy_above_hull_meV_per_atom": 96, "magnetic_order": "ferrimagnetic"}, "notes_on_the_results": {"notes": ["The plasma frequency is 4.53 eV in the ab plane and 4.22 along c, with a root mean square of 4.43.", "The resistivity times λ is 8.20 × 10⁻¹⁶ Ω m² in the ab plane and 9.33 along c, with a harmonic mean of 8.54.", "The mean plasma frequency is 3.22 eV for the majority spin and 3.04 eV for the minority spin, which add in squares. In these sums the two spins have 0.57 and 0.45 states per eV and atom, with root-mean-square velocities of 2.97 and 3.18 × 10⁵ m/s. With one relaxation time, the current's spin polarisation is 6%, in favour of the majority spin."]}, "run_times": {"this_property": ["r²SCAN single point with band energies, 5 runs (4 atoms, 4,096 k-points, spin-polarised): from 10 s (bands at 147 k-points) to 17 s (bands at 354 k-points) on 16 vCPUs (AMD EPYC), summing to 67 s.", "BoltzTraP2, band interpolation and Boltzmann transport, 3 runs (4 atoms): from 9 s (10 bands, 147 irreducible k-points) to 15 s (11 bands, 864 irreducible k-points) on 4 vCPUs (AMD EPYC), summing to 34 s.", "Together these used 20 vCPU-minutes."]}}